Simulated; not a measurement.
{"material": "amorphous SiO₂/largely crystalline HfO₂ with an oxide layer of 75% La and 25% Zr", "family": "dipole layers between amorphous silica and largely crystalline hafnia", "design": {"dopant": "La", "codopant": "Zr", "share": 25}, "added_cations_1e14_per_cm2": {"La": 5.44, "Zr": 1.81}, "method": "Learned potentials made this structure. NEP89 quenched the two films, and PET-MAD relaxed them, and then, with every mass set to 25 u, melted the middle of the stack at 5000 K, held it at 3200 K for 4.5 ps, cooled it to 1400 K in 9 ps and then to 100 K, and relaxed it. r²SCAN at 500 eV (PAW, Γ point, dipole correction) then relaxed it for up to 12 steps, towards 0.12 eV/Å. Atoms tagged 0 stayed where the potentials put them, and those tagged 2 moved as one body. The undoped stacks' and crystalline oxides' values were calculated beforehand in the DFT code, with the same PAW files. A threshold shift is the vacuum step of a blank, which is the same stack with a layer of HfO₂, less this stack's.", "check_against_measurements": "This method missed its check: for six elements, differences between mean shifts were 0.32 V off, where 0.25 was allowed and predicting no change gives 0.44. That supports a large change's direction, and not its size. The other quantities are unchecked. No measured shift was compared for Zr.", "limits": "There is no silicon channel, gate metal or fixed charge, and the layer was put at the interface by hand. The potentials have no explicit long-range electrostatics. PET-MAD's energies favour large dipoles more than r²SCAN's do, so it probably exaggerates differences between layers. The slab's free faces can set its gap. The melt's height is fixed by an assumed volume for each oxide, which the added thickness mostly repeats.", "note": "This is one small glass. Its step scatters from glass to glass by 0.6 to 1.2 V, depending on the layer, so only the mean of many is a prediction. A state's shares are as the DFT code divides it among the atoms, and another division would give other shares.", "zero_of_the_shifts": "The blank only adds HfO₂ to HfO₂, which should shift nothing, yet its vacuum step lies 0.26 ± 0.05 V from that of the stack with no layer, for an unknown cause. So the zero of these shifts is unsure by about that much, and those from the blank were mostly more negative than the measured ones.", "threshold_shift_of_all_cells_V": {"mean": -0.582, "standard_error": 0.071, "cells": 128, "mean_from_the_stack_with_no_layer": -0.317}, "r2SCAN": {"vacuum_step_hafnia_less_silica_eV": -1.406, "slab_gap_eV": 4.382, "highest_filled_state_shares": {"O": 0.96, "Si": 0.0, "Hf": 0.04, "La": 0.0, "Zr": 0.0}, "lowest_empty_state_shares": {"O": 0.36, "Si": 0.01, "Hf": 0.23, "La": 0.36, "Zr": 0.04}, "threshold_shift_V": -0.216, "largest_force_left_eV_per_angstrom": 0.565, "dopants": {"La": {"effective_coordination_number": 5.19, "oxygen_bond_angstrom": 2.414, "share_of_its_oxygens_on_Si": 0.5, "share_of_its_oxygens_on_Hf": 0.5}, "Zr": {"effective_coordination_number": 4.87, "oxygen_bond_angstrom": 2.029, "share_of_its_oxygens_on_Si": 0.4, "share_of_its_oxygens_on_Hf": 0.4}}, "Si_O_Si_bridges": 41, "oxygens_on_one_Si": 14, "O_O_bonds": 0}, "structure_from_the_learned_potentials": {"cell_angstrom": [10.5, 10.5, 29.0], "elements": "O Si O Si O O O Si Si Si Si O O O O O O O Si O O O O O O O O Si Si O O O Si Si Si Si O O O O O Si O Si Si O O Si O O O Si Si Si O O Si O O O O O O O O O O Si Si O O Si O O O O Hf O Hf O Hf O O O O O O O Hf O O O O Hf O Hf Hf Hf Hf Hf O O O O O O O O Hf Hf O O O O O O O O Hf Hf O O Hf O Hf O O Hf O Hf O Hf O O Hf O Hf O Hf Hf O Hf O O La O O La O O La O O O Zr O La O La Zr La O O O O", "tags": "111000110111011110001100110111010010110011110001111000000001000001000001122112111111121221121221221122221211112111222112122222222112112122121122111111111111111111111", "positions_angstrom": [[5.171, 5.747, 14.204], [4.457, 1.182, 9.804], [5.71, 2.231, 9.36], [8.991, 2.382, 6.16], [5.299, 9.043, 7.059], [9.316, 6.219, 5.074], [2.996, 1.787, 10.279], [1.02, 8.623, 10.457], [4.609, 7.704, 7.642], [0.788, 5.644, 10.034], [9.413, 1.669, 11.164], [1.861, 9.899, 9.878], [9.418, 9.768, 7.421], [5.034, 8.712, 15.844], [6.966, 5.605, 9.536], [0.536, 5.41, 11.631], [4.328, 5.072, 9.414], [3.86, 3.095, 7.947], [1.38, 1.75, 6.518], [6.755, 5.609, 5.066], [5.292, 7.629, 18.235], [4.927, 7.543, 9.242], [10.026, 8.776, 5.073], [5.055, 3.831, 5.807], [5.083, 8.175, 13.225], [10.083, 8.79, 9.73], [8.08, 2.36, 7.513], [5.45, 6.122, 9.911], [10.024, 4.524, 12.581], [7.907, 8.269, 15.276], [10.437, 7.407, 7.271], [8.222, 1.817, 10.043], [5.292, 5.45, 5.74], [2.692, 6.386, 6.091], [1.674, 1.014, 9.62], [8.342, 5.941, 8.699], [5.366, 6.189, 11.532], [9.764, 5.557, 9.411], [0.071, 2.704, 6.432], [8.96, 0.892, 5.455], [1.8, 4.498, 9.453], [4.433, 9.123, 14.39], [2.818, 9.032, 14.54], [8.02, 7.045, 16.285], [9.948, 10.167, 5.923], [8.339, 5.241, 7.259], [8.464, 3.611, 5.24], [7.215, 1.737, 8.793], [0.866, 8.596, 12.042], [3.041, 6.517, 12.976], [8.956, 0.564, 12.224], [4.161, 2.634, 6.425], [5.199, 0.071, 7.574], [8.218, 5.172, 5.64], [0.951, 0.298, 5.92], [2.693, 2.35, 5.753], [10.4, 7.28, 5.64], [2.547, 5.174, 7.184], [3.906, 0.121, 8.552], [1.492, 7.12, 9.909], [8.208, 7.57, 8.54], [5.4, 6.366, 7.107], [3.919, 6.022, 5.056], [6.625, 0.3, 8.281], [1.715, 1.569, 8.082], [0.299, 1.412, 10.343], [4.995, 1.237, 6.448], [9.597, 8.398, 8.271], [3.162, 4.442, 8.511], [3.12, 7.67, 6.985], [1.366, 6.71, 5.239], [4.641, 6.601, 12.925], [5.274, 4.47, 18.303], [1.804, 9.715, 23.939], [1.805, 6.217, 23.944], [9.7, 3.072, 11.962], [3.904, 4.449, 19.833], [1.802, 2.715, 23.94], [9.344, 1.431, 16.394], [10.445, 0.276, 15.233], [4.037, 0.905, 19.762], [8.036, 7.582, 17.873], [0.148, 8.015, 18.339], [5.357, 6.172, 20.31], [1.571, 6.031, 16.354], [4.209, 4.467, 21.93], [6.658, 6.099, 16.439], [9.459, 4.473, 21.929], [2.955, 7.966, 23.515], [5.321, 1.219, 18.198], [2.867, 2.613, 19.986], [9.462, 7.965, 21.93], [2.524, 0.853, 18.076], [2.951, 0.966, 23.512], [6.73, 0.968, 22.127], [1.393, 6.264, 18.494], [0.369, 9.715, 22.41], [5.62, 6.217, 22.414], [4.043, 7.999, 19.81], [9.215, 7.984, 19.767], [9.456, 0.972, 21.927], [1.484, 4.467, 22.125], [9.495, 9.719, 23.878], [9.493, 2.72, 23.88], [0.126, 6.176, 20.213], [9.497, 6.217, 23.886], [2.524, 4.42, 18.292], [8.124, 9.685, 19.58], [1.388, 9.673, 18.698], [9.237, 4.473, 19.828], [6.734, 4.468, 22.124], [7.811, 4.405, 18.346], [2.855, 6.261, 19.945], [2.66, 8.046, 18.126], [4.205, 0.967, 21.93], [7.056, 6.217, 23.943], [4.246, 9.718, 23.888], [2.792, 9.713, 20.089], [6.616, 2.781, 18.753], [8.201, 0.968, 23.512], [5.292, 9.709, 20.176], [4.246, 6.214, 23.883], [8.205, 7.966, 23.514], [1.489, 7.966, 22.124], [2.952, 4.465, 23.514], [7.053, 2.719, 23.941], [6.736, 7.966, 22.126], [5.616, 2.718, 22.414], [7.055, 9.716, 23.94], [9.145, 0.941, 19.812], [5.341, 2.726, 20.313], [5.617, 9.716, 22.415], [0.11, 2.721, 20.148], [0.09, 9.742, 20.29], [0.366, 2.717, 22.411], [8.095, 6.265, 20.078], [8.203, 4.468, 23.513], [1.48, 0.966, 22.123], [1.412, 2.693, 18.539], [0.368, 6.218, 22.414], [8.007, 1.4, 18.082], [6.634, 6.085, 18.671], [4.211, 7.972, 21.933], [4.243, 2.716, 23.882], [1.154, 7.24, 13.737], [5.021, 0.559, 11.175], [7.682, 0.524, 15.723], [7.204, 4.455, 14.392], [8.926, 3.249, 15.693], [2.944, 2.018, 13.673], [7.729, 10.042, 13.765], [6.148, 2.709, 13.412], [0.01, 4.54, 18.188], [8.056, 2.701, 20.215], [4.658, 1.648, 12.858], [10.476, 0.826, 18.21], [4.205, 6.611, 16.322], [9.216, 6.052, 15.868], [2.102, 0.845, 15.3], [0.098, 4.536, 15.976], [6.585, 9.798, 17.572], [8.652, 5.289, 12.895], [0.925, 2.661, 16.491], [5.056, 0.094, 14.084], [0.408, 4.583, 13.977]]}, "structure_after_r2SCAN": {"cell_angstrom": [10.5, 10.5, 29.0], "elements": "O Si O Si O O O Si Si Si Si O O O O O O O Si O O O O O O O O Si Si O O O Si Si Si Si O O O O O Si O Si Si O O Si O O O Si Si Si O O Si O O O O O O O O O O Si Si O O Si O O O O Hf O Hf O Hf O O O O O O O Hf O O O O Hf O Hf Hf Hf Hf Hf O O O O O O O O Hf Hf O O O O O O O O Hf Hf O O Hf O Hf O O Hf O Hf O Hf O O Hf O Hf O Hf Hf O Hf O O La O O La O O La O O O Zr O La O La Zr La O O O O", "tags": "111000110111011110001100110111010010110011110001111000000001000001000001122112111111121221121221221122221211112111222112122222222112112122121122111111111111111111111", "positions_angstrom": [[5.472, 5.685, 14.101], [4.466, 1.189, 9.795], [5.71, 2.239, 9.342], [8.991, 2.382, 6.16], [5.299, 9.043, 7.059], [9.316, 6.219, 5.074], [3.021, 1.818, 10.261], [0.93, 8.636, 10.591], [4.609, 7.704, 7.642], [0.802, 5.667, 10.017], [9.429, 1.726, 11.089], [1.773, 9.97, 10.107], [9.418, 9.768, 7.421], [5.311, 8.339, 15.752], [6.969, 5.548, 9.469], [0.61, 5.328, 11.595], [4.32, 5.073, 9.412], [3.86, 3.095, 7.947], [1.38, 1.75, 6.518], [6.755, 5.609, 5.066], [5.568, 7.057, 18.088], [4.943, 7.535, 9.233], [10.026, 8.776, 5.073], [5.055, 3.831, 5.807], [5.08, 8.099, 13.089], [10.057, 8.798, 9.742], [8.08, 2.36, 7.513], [5.478, 6.1, 9.853], [10.082, 4.487, 12.55], [8.231, 7.874, 15.404], [10.437, 7.407, 7.271], [8.213, 1.814, 10.018], [5.292, 5.45, 5.74], [2.692, 6.386, 6.091], [1.678, 1.069, 9.646], [8.342, 5.941, 8.699], [5.53, 6.152, 11.457], [9.772, 5.593, 9.418], [0.071, 2.704, 6.432], [8.96, 0.892, 5.455], [1.795, 4.522, 9.426], [4.527, 8.831, 14.431], [2.946, 8.47, 14.714], [8.347, 6.539, 16.252], [9.948, 10.167, 5.923], [8.339, 5.241, 7.259], [8.464, 3.611, 5.24], [7.206, 1.737, 8.78], [0.625, 8.456, 12.177], [3.236, 6.185, 12.896], [9.163, 0.521, 12.081], [4.161, 2.634, 6.425], [5.199, 0.071, 7.574], [8.218, 5.172, 5.64], [0.951, 0.298, 5.92], [2.693, 2.35, 5.753], [10.4, 7.28, 5.64], [2.547, 5.174, 7.184], [3.906, 0.121, 8.552], [1.477, 7.167, 9.996], [8.208, 7.57, 8.54], [5.4, 6.366, 7.107], [3.919, 6.022, 5.056], [6.625, 0.3, 8.281], [1.715, 1.569, 8.082], [0.333, 1.658, 10.29], [4.995, 1.237, 6.448], [9.597, 8.398, 8.271], [3.162, 4.442, 8.511], [3.12, 7.67, 6.985], [1.366, 6.71, 5.239], [4.816, 6.481, 12.856], [5.544, 3.872, 18.156], [2.063, 9.118, 23.782], [2.064, 5.621, 23.786], [9.49, 3.117, 11.948], [4.167, 3.862, 19.674], [2.061, 2.118, 23.783], [9.539, 1.008, 16.2], [10.622, -0.222, 14.999], [4.318, 0.318, 19.594], [8.31, 6.998, 17.845], [0.419, 7.441, 18.195], [5.617, 5.58, 20.158], [1.893, 5.498, 16.21], [4.468, 3.871, 21.773], [6.997, 5.572, 16.316], [9.717, 3.876, 21.772], [3.214, 7.369, 23.358], [5.615, 0.624, 18.048], [3.13, 2.021, 19.836], [9.721, 7.368, 21.773], [2.794, 0.306, 17.908], [3.21, 0.369, 23.355], [6.988, 0.371, 21.969], [1.662, 5.696, 18.37], [0.628, 9.119, 22.253], [5.878, 5.62, 22.257], [4.319, 7.438, 19.656], [9.479, 7.404, 19.624], [9.714, 0.375, 21.77], [1.743, 3.871, 21.968], [9.754, 9.123, 23.721], [9.752, 2.123, 23.722], [0.393, 5.598, 20.07], [9.756, 5.62, 23.728], [2.775, 3.832, 18.153], [8.406, 9.127, 19.417], [1.652, 9.106, 18.527], [9.495, 3.896, 19.674], [6.992, 3.872, 21.967], [8.077, 3.821, 18.209], [3.127, 5.683, 19.792], [2.935, 7.47, 17.985], [4.464, 0.37, 21.772], [7.315, 5.62, 23.786], [4.505, 9.121, 23.73], [3.055, 9.149, 19.913], [6.869, 2.196, 18.602], [8.459, 0.371, 23.354], [5.553, 9.121, 20.05], [4.505, 5.618, 23.726], [8.464, 7.37, 23.357], [1.748, 7.37, 21.967], [3.21, 3.868, 23.357], [7.312, 2.122, 23.784], [6.995, 7.369, 21.968], [5.874, 2.122, 22.256], [7.314, 9.119, 23.783], [9.419, 0.353, 19.634], [5.6, 2.135, 20.16], [5.876, 9.119, 22.258], [0.376, 2.141, 19.985], [0.368, 9.168, 20.129], [0.625, 2.121, 22.254], [8.357, 5.663, 19.967], [8.462, 3.871, 23.356], [1.739, 0.37, 21.966], [1.682, 2.107, 18.4], [0.627, 5.621, 22.257], [8.293, 0.857, 17.859], [6.896, 5.494, 18.545], [4.47, 7.376, 21.776], [4.502, 2.12, 23.725], [1.384, 6.829, 13.767], [5.028, 0.496, 11.125], [7.997, 0.087, 15.366], [7.396, 4.198, 14.255], [9.163, 2.829, 15.5], [2.91, 1.834, 13.564], [8.901, 9.398, 13.622], [5.976, 2.664, 13.516], [0.266, 4.012, 18.034], [8.314, 2.089, 20.047], [4.676, 1.429, 12.897], [10.744, 0.246, 18.019], [4.395, 6.222, 16.203], [9.599, 5.645, 15.826], [2.329, 0.455, 15.166], [0.366, 4.05, 15.845], [6.947, 9.254, 17.28], [8.856, 5.424, 12.971], [1.121, 2.144, 16.342], [4.662, -0.06, 14.282], [0.579, 4.316, 13.841]]}, "run_times": ["melt and quench of 2 cells with the learned potential PET-MAD, 64 runs (165 atoms): 2,070 to 5,464 s each on 4 vCPUs (AMD EPYC, Intel Xeon).", "r²SCAN relaxation, 128 runs (165 atoms): 116 to 907 s each on 16 vCPUs (AMD EPYC, Intel Xeon).", "HSE06 single point, 4 runs (165 atoms): 551 to 879 s each on 16 vCPUs (AMD EPYC, Intel Xeon)."]}